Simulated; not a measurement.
{"formula": "WN2", "space_group": "Fd-3m", "property": "electric field gradients and quadrupole couplings", "method": {"name": "r²SCAN", "program": "dft", "known_error": "In our tests on 74 crystals, 83 quadrupole couplings of various elements lay typically 10% from the measured ones, and within 25% four times in five, though small ones can be far off."}, "notes": ["The gradients are for atoms at rest. Vzz is the tensor's principal value of largest size. A coupling is the size of eQVzz/h, for the isotope's tabulated quadrupole moment Q (Stone, IAEA, INDC(NDS)-0833, 2021).", "Spin–orbit coupling is left out, which can move the gradients at and beside W. In our tests it moved some heavy elements' by next to nothing, and Bi's in Bi₂Se₃ by over half."], "caution": "The crystal's structure or ground state is in some doubt; see the notes after the results.", "structure": {"origin_choice": 2, "cell": {"a": 8.504}, "sites": [["W", "8a", 0.125, 0.125, 0.125], ["N", "16c", 0, 0, 0]], "relaxed_in": "r²SCAN", "starting_structure": "a calculated one from the Materials Project"}, "values": {"sites": {"W": {"Vzz_1e21_V_per_m2": 0.0}, "N": {"Vzz_1e21_V_per_m2": -0.76, "asymmetry": 0.0, "Vzz_axis": "along ⟨111⟩ (towards a neighbouring W)", "isotope": "14N", "quadrupole_coupling_size_MHz": 0.374, "highest_NQR_line_MHz": 0.28}}}, "ground_state": {"method": "r²SCAN", "program": "dft", "energy_above_hull_meV_per_atom": 166, "magnetic_order": "none"}, "notes_on_the_results": {"notes": ["Among the atoms of N, Vzz lies along 4 different directions.", "By Löwdin's projections, N's p orbital along the axis of Vzz holds 1.34 electrons, and the two across it 1.41 each on average. These counts move charge from anions to cations, so they compare only between sites with like neighbours, and to about 0.03 electron. In our tests an imbalance of under 0.2 electron followed the gradient poorly.", "The remaining notes are on the crystal's structure and ground state.", "The crystal's relaxation moved far from the starting structure.", "The crystal's relaxation began in space group I-42d with 6 atoms in the primitive cell, and ended within 0.03 Å of the higher symmetry of space group Fd-3m.", "Another structure of this formula, one from the Materials Project in space group P6_3/mmc, lies 59 meV per atom below the crystal.", "At its size, the gap in r²SCAN is typically 20 to 40% too narrow, by our tests, and can be under half the real one."]}, "run_times": {"this_property": ["r²SCAN single point with electric field gradients (6 atoms, 6×6×6 k-mesh): 6 s on 4 vCPUs (AMD EPYC).", "r²SCAN single point (6 atoms, 6×6×6 k-mesh): 6 s on 4 vCPUs (AMD EPYC).", "Together these used 48 vCPU-seconds."]}}